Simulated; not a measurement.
{"formula": "LaRuSn", "space_group": "Pnma", "property": "Mössbauer parameters", "of": {"nucleus": "119Sn"}, "method": {"name": "r²SCAN", "program": "dft", "known_error": "In our tests its isomer shifts missed 27 measured ones by 0.12 mm/s on average, and its splittings were typically a quarter off, and too large for tin(II)."}, "notes": ["The parameters are for atoms at rest. Velocities are for the γ ray of 23.87 keV. The splitting has the sign of eQVzz, for the excited level's tabulated quadrupole moment Q of −132 mb (Stone, IAEA, INDC(NDS)-0833, 2021).", "The isomer shift is against CaSnO₃ or SnO₂, from the density at the nucleus by a straight line that is fitted to the measured shifts of 27 sites. How well it ranks similar crystals hasn't been tested.", "Spin–orbit coupling is left out, which can move the gradients at and beside Sn. In our tests it moved some heavy elements' by next to nothing, and Bi's in Bi₂Se₃ by over half."], "values": {"sites": {"Sn": {"isomer_shift_mm_per_s": 1.83, "quadrupole_splitting_mm_per_s": 0.84, "Vzz_1e21_V_per_m2": -9.24, "asymmetry": 0.78, "Vzz_axis": "along c"}}}, "structure": {"cell": {"a": 7.35, "b": 4.91, "c": 7.713}, "sites": [["La", "4c", 0.0449, 0.25, 0.1729], ["Ru", "4c", 0.2659, 0.25, 0.9364], ["Sn", "4c", 0.144, 0.25, 0.5942]], "relaxed_in": "r²SCAN", "starting_structure": "a calculated one from the Alexandria database"}, "ground_state": {"method": "r²SCAN", "program": "dft", "energy_above_hull_meV_per_atom": 62, "magnetic_order": "none"}, "notes_on_the_results": {"notes": ["By Löwdin's projections, Sn's valence shell holds 1.35 s and 2.68 p electrons, of which the p orbital along the axis of Vzz holds 0.98 electrons, and the two across it 0.85 each on average. These counts move charge from anions to cations, so they compare only between sites with like neighbours, and to about 0.03 electron. In our tests an imbalance of under 0.2 electron followed the gradient poorly. In a few test crystals an s electron was worth about +3.6 mm/s of shift, and a p electron −0.4.", "The remaining notes are on the crystal's structure and ground state.", "The crystal lies 62 meV per atom above another structure of this formula, one built by analogy with a form of CeRuSn, in space group C2/m."]}, "run_times": {"this_property": ["r²SCAN single point with electric field gradients, 2 runs (12 atoms): 10 s (320 k-points) and 20 s (648 k-points) on 16 vCPUs (Intel Xeon).", "r²SCAN single point (12 atoms, 320 k-points): 21 s on 16 vCPUs (Intel Xeon).", "Together these used 14 vCPU-minutes."]}}